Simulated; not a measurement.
{"formula": "SrCa", "space_group": "P4/nmm", "property": "a calculation that gave no result", "of": {"calculation": "magnetocrystalline anisotropy", "settings": {"functional": "r2SCAN", "self-consistent": false}}, "method": {"name": "magnetocrystalline anisotropy, for the crystal as relaxed in r²SCAN", "program": "dft"}, "caution": "The crystal's structure or ground state is in some doubt; see the notes after the results.", "structure": {"origin_choice": 2, "cell": {"a": 4.183, "c": 11.364}, "sites": [["Sr", "2c", 0.25, 0.25, 0.1394], ["Ca", "2c", 0.25, 0.25, 0.6106]], "relaxed_in": "r²SCAN", "starting_structure": "a calculated one from the Alexandria database"}, "ground_state": {"method": "r²SCAN", "program": "dft", "energy_above_hull_meV_per_atom": 23, "magnetic_order": "ferromagnetic", "kind_of_order_is_decided_in_this_method": false}, "notes_on_the_results": {"notes": ["The anisotropy is not settled, since the spins' response to spin–orbit coupling could not be solved.", "The remaining notes are on the crystal's structure and ground state.", "The magnetic order is undecided, since the lowest states are too close to rank with confidence. DFT often gives a metal weak moments that the real one lacks, so this one's may not be real."]}, "run_times": {"this_calculation": ["r²SCAN single point with force-theorem magnetic anisotropy, stopped by an error (4 atoms, 200 k-points, spin-polarised): 17 s on 16 vCPUs (Intel Xeon)."]}}